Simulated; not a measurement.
{"material": "Bi(0001) on MgWO₄(010) (wolframite structure)", "family": "metal films on oxides and halides", "design": {"metal": "Bi(0001)", "substrate": "MgWO4(010)"}, "interface": "Bi(0001) on MgWO₄(010) (wolframite structure)", "metal_structure": "α-arsenic", "model": "A clean film on a clean face, at 0 K. It is strained to a common cell with at least six of its atoms to a layer, and never to a smaller one or a multiple of that, even where the two lattices match, so it usually meets the face at many different sites. The work of adhesion is the work to part them, or twice the metal's surface energy if that is less. The contact angle follows from it by the Young–Dupré equation.", "method": "r²SCAN+rVV10 with PAW at 450 eV, in the DFT code. The learned potential PET-MAD searched for the face's reconstruction and the film's placing, and DFT relaxed the lowest that it found, with the ceramic's lower half held and the film's outer layers rigid. There is no dipole correction. Each material's crystal and surface energy, and an insulator's band edges, were calculated once beforehand, and aren't among this design's timed runs.", "check_against_measurements": {"summary": "The work of adhesion was compared with published wetting, mostly read at second hand (Harding 1970, Ogino 1973, Li 1992, Gladkikh 2015, and others). Nearly all is of liquid drops, whose works were divided by 0.78, the median ratio of the liquids' measured tensions to the calculated surface energies. On 46 pairs, changes were 0.73 J/m² off, against 0.84 for predicting none, but changes of substrate alone were no better than predicting none, and Fe, Co and Ni on silica came out about 1 J/m² too low. So the least change is supported only for a change of metal. A single contact angle, fitted to all pairs, does better, at 0.60. Pairs that reacted in the laboratory were left out, though some are allowed here, such as Ti on MgO. The angle was not scored, and the height and the barrier are unchecked. Three pairs that were found later, on Y₂O₃ and BaTiO₃, were missed by 0.4 to 0.6 J/m², and leave those figures nearly as they are. Only 16 of the listed crystals were compared, so the rest are unchecked, as are films of Sb, Bi and compounds.", "properties": {"work of adhesion": {"bar": "missed, with an error in a change of 0.73 J/m² where at most 0.45 was allowed, and 73% of signs right where 80% were needed", "least_change_taken_as_resolved": "0.8 J/m²"}}, "failed": {"a work of adhesion's change between two substrates": "an error in a change of 0.68 J/m², against a bar of 0.45 and 0.60 for predicting no change"}}, "known_limit": "The work to part is the strained film's, while the metal's surface energy is the unstrained one. The contact angle, the cap on the work of adhesion and any interface energy therefore mix the two, and may be biased where the strain changes the film's area by over 5%, as it does in this cell. The size of that bias wasn't calculated.", "warnings": ["There is no Hubbard U, and no spin unless the metal is a magnet, so electrons that pass to the oxide's cations are poorly described.", "There is no spin–orbit coupling, which weakens the bonds of metallic bismuth, and lowers the conduction edge of a compound of lead or bismuth."], "work_of_adhesion_J_per_m2": 0.28, "work_to_part_J_per_m2": 0.28, "work_to_part_before_sides_relax_J_per_m2": 0.29, "work_to_part_by_PET_MAD_J_per_m2": 0.1, "contact_angle_degrees": 96, "metal_surface_energy_J_per_m2": 0.31, "ceramic_surface_energy_mean_of_both_faces_J_per_m2": 0.84, "first_layer_above_highest_ceramic_atom_angstrom": 2.86, "first_layer_to_nearest_ceramic_atom": {"Bi–O": {"least_angstrom": 3.04, "mean_angstrom": 3.23}, "Bi–Mg": {"least_angstrom": 3.33, "mean_angstrom": 3.88}, "Bi–W": {"least_angstrom": 4.07, "mean_angstrom": 4.41}}, "in_the_top_angstrom_of_a_cell_of_the_bare_face": "2 O and 1 Mg", "area_angstrom2": 114.6, "film_principal_strains": [0.0466, 0.0314], "angle_as_laid_between_film_shortest_in_plane_bond_and_face_shortest_repeat_degrees": 0.0, "k_mesh": [5, 1, 1], "electron_barrier_with_HSE06_edges_eV": 1.25, "ceramic_HSE06_gap_on_its_mesh_eV": 4.88, "barrier_range_over_the_middle_atoms_eV": 0.11, "barrier_definition": "The bulk's HSE06 conduction edge, lined up on the electrostatic potential at the slab's middle atoms, less the slab's r²SCAN+rVV10 Fermi level. The range is the span of those atoms' line-ups. That span is between single sites of a thin, relaxed slab, and isn't the mean's error. In 173 test designs the innermost atoms alone moved the mean by at most about 0.25 eV.", "bulk_HSE06_and_r2SCAN_edges_seconds_on_16_CPUs": 31, "crystals": ["MgWO₄ is indexed in P2/c, with a = 4.668 Å, b = 5.663 Å, c = 4.911 Å, β = 90.5°, as DFT relaxed it. It started from the Crystallography Open Database's entry 9013903, which PET-MAD relaxed first.", "Bi is indexed in R-3m, with a = 4.521 Å, c = 12.034 Å, as DFT relaxed it. It started from the Crystallography Open Database's entry 9009658, which PET-MAD relaxed first."], "structure_relaxed_by_PET_MAD": {"cell_angstrom": [[-0.038, 4.668, 0.0], [-24.553, 0.0, 0.0], [0.0, 0.0, 33.685]], "elements": ["O", "O", "O", "O", "O", "O", "O", "O", "O", "O", "Mg", "Mg", "Mg", "Mg", "Mg", "W", "W", "W", "W", "W", "O", "O", "O", "O", "O", "O", "O", "O", "O", "O", "O", "O", "O", "O", "O", "O", "O", "O", "O", "O", "W", "W", "W", "W", "W", "Mg", "Mg", "Mg", "Mg", "Mg", "O", "O", "O", "O", "O", "O", "O", "O", "O", "O", "O", "O", "O", "O", "O", "O", "O", "O", "O", "O", "Mg", "Mg", "Mg", "Mg", "Mg", "W", "W", "W", "W", "W", "O", "O", "O", "O", "O", "O", "O", "O", "O", "O", "O", "O", "O", "O", "O", "O", "O", "O", "O", "O", "W", "W", "W", "W", "W", "Mg", "Mg", "Mg", "Mg", "Mg", "O", "O", "O", "O", "O", "O", "O", "O", "O", "O", "Bi", "Bi", "Bi", "Bi", "Bi", "Bi", "Bi", "Bi", "Bi", "Bi", "Bi", "Bi", "Bi", "Bi", "Bi", "Bi", "Bi", "Bi", "Bi", "Bi", "Bi", "Bi", "Bi", "Bi", "Bi", "Bi", "Bi", "Bi", "Bi", "Bi", "Bi", "Bi", "Bi", "Bi", "Bi", "Bi"], "positions_angstrom": [[-2.103, 1.219, 5.506], [-7.014, 1.219, 5.506], [-11.924, 1.219, 5.506], [-16.835, 1.219, 5.506], [-21.745, 1.219, 5.506], [-0.366, 3.472, 5.5], [-5.276, 3.472, 5.5], [-10.187, 3.472, 5.5], [-15.098, 3.472, 5.5], [-20.008, 3.472, 5.5], [-3.67, 0.012, 6.029], [-8.58, 0.012, 6.029], [-13.491, 0.012, 6.029], [-18.401, 0.012, 6.029], [-23.312, 0.012, 6.029], [-1.236, 2.351, 6.571], [-6.146, 2.351, 6.571], [-11.057, 2.351, 6.571], [-15.967, 2.351, 6.571], [-20.878, 2.351, 6.571], [-4.637, 1.311, 7.076], [-9.547, 1.311, 7.076], [-14.458, 1.311, 7.076], [-19.368, 1.311, 7.076], [-24.279, 1.311, 7.076], [-2.75, 3.373, 7.076], [-7.661, 3.373, 7.076], [-12.572, 3.373, 7.076], [-17.482, 3.373, 7.076], [-22.393, 3.373, 7.076], [-0.32, 3.356, 8.261], [-5.231, 3.356, 8.261], [-10.141, 3.356, 8.261], [-15.052, 3.356, 8.261], [-19.962, 3.356, 8.261], [-2.169, 1.317, 8.265], [-7.08, 1.317, 8.265], [-11.99, 1.317, 8.265], [-16.901, 1.317, 8.265], [-21.811, 1.317, 8.265], [-3.699, 2.331, 8.715], [-8.609, 2.331, 8.715], [-13.52, 2.331, 8.715], [-18.43, 2.331, 8.715], [-23.341, 2.331, 8.715], [-1.228, 0.0, 9.537], [-6.138, 0.0, 9.537], [-11.049, 0.0, 9.537], [-15.959, 0.0, 9.537], [-20.87, 0.0, 9.537], [-2.97, 3.535, 9.818], [-7.88, 3.535, 9.818], [-12.791, 3.535, 9.818], [-17.701, 3.535, 9.818], [-22.612, 3.535, 9.818], [-4.434, 1.134, 9.818], [-9.345, 1.134, 9.818], [-14.256, 1.134, 9.818], [-19.166, 1.134, 9.818], [-24.077, 1.134, 9.818], [-1.987, 1.137, 11.2], [-6.9, 1.145, 11.191], [-11.804, 1.135, 11.212], [-16.713, 1.125, 11.203], [-21.632, 1.134, 11.191], [-0.508, 3.531, 11.199], [-5.417, 3.537, 11.197], [-10.338, 3.537, 11.211], [-15.237, 3.518, 11.205], [-20.147, 3.526, 11.192], [-3.686, 0.001, 11.477], [-8.598, 0.009, 11.475], [-13.5, -0.013, 11.479], [-18.41, -0.012, 11.477], [-23.325, -0.003, 11.474], [-1.25, 2.337, 12.294], [-6.162, 2.339, 12.29], [-11.074, 2.338, 12.308], [-15.969, 2.318, 12.301], [-20.889, 2.329, 12.286], [-4.644, 1.312, 12.772], [-9.536, 1.336, 12.776], [-14.456, 1.286, 12.774], [-19.375, 1.295, 12.76], [-24.282, 1.309, 12.774], [-2.767, 3.36, 12.771], [-7.675, 3.382, 12.762], [-12.604, 3.338, 12.783], [-17.496, 3.341, 12.778], [-22.405, 3.359, 12.766], [-0.299, 3.362, 13.953], [-5.195, 3.37, 13.948], [-10.134, 3.383, 13.974], [-15.031, 3.327, 13.965], [-19.933, 3.346, 13.94], [-2.202, 1.307, 13.954], [-7.106, 1.337, 13.942], [-12.006, 1.287, 13.978], [-16.932, 1.282, 13.956], [-21.848, 1.301, 13.941], [-3.704, 2.338, 14.462], [-8.617, 2.365, 14.452], [-13.52, 2.304, 14.476], [-18.429, 2.321, 14.452], [-23.35, 2.327, 14.452], [-1.269, 4.669, 14.97], [-6.174, 4.687, 14.93], [-11.088, 4.672, 15.062], [-16.001, 4.639, 14.971], [-20.912, 4.655, 14.93], [-2.82, 3.456, 15.54], [-7.728, 3.497, 15.517], [-12.661, 3.428, 15.56], [-17.566, 3.436, 15.547], [-22.466, 3.454, 15.525], [-4.584, 1.218, 15.54], [-9.455, 1.232, 15.542], [-14.402, 1.176, 15.547], [-19.322, 1.187, 15.511], [-24.218, 1.214, 15.546], [-35.659, 5.239, 18.525], [-31.533, 2.892, 18.561], [-27.437, 5.267, 18.546], [-23.35, 2.915, 18.618], [-19.289, 5.274, 18.618], [-39.718, 2.962, 18.507], [-37.014, 2.913, 20.017], [-32.936, 5.221, 20.053], [-28.793, 2.926, 20.048], [-24.746, 5.249, 20.108], [-20.626, 2.931, 20.134], [-41.081, 5.294, 20.046], [-38.435, 5.207, 22.561], [-34.324, 2.872, 22.561], [-30.251, 5.207, 22.561], [-26.14, 2.872, 22.561], [-22.067, 5.207, 22.561], [-17.956, 2.872, 22.561], [-35.707, 5.207, 24.174], [-31.596, 2.872, 24.174], [-27.523, 5.207, 24.174], [-23.412, 2.872, 24.174], [-19.339, 5.207, 24.174], [-39.78, 2.872, 24.174], [-37.052, 2.872, 26.572], [-32.979, 5.207, 26.572], [-28.868, 2.872, 26.572], [-24.795, 5.207, 26.572], [-20.684, 2.872, 26.572], [-41.163, 5.207, 26.572], [-38.435, 5.207, 28.185], [-34.324, 2.872, 28.185], [-30.251, 5.207, 28.185], [-26.14, 2.872, 28.185], [-22.067, 5.207, 28.185], [-17.956, 2.872, 28.185]]}, "structure_relaxed_by_DFT": {"cell_angstrom": [[-0.038, 4.668, 0.0], [-24.553, 0.0, 0.0], [0.0, 0.0, 33.685]], "elements": ["O", "O", "O", "O", "O", "O", "O", "O", "O", "O", "Mg", "Mg", "Mg", "Mg", "Mg", "W", "W", "W", "W", "W", "O", "O", "O", "O", "O", "O", "O", "O", "O", "O", "O", "O", "O", "O", "O", "O", "O", "O", "O", "O", "W", "W", "W", "W", "W", "Mg", "Mg", "Mg", "Mg", "Mg", "O", "O", "O", "O", "O", "O", "O", "O", "O", "O", "O", "O", "O", "O", "O", "O", "O", "O", "O", "O", "Mg", "Mg", "Mg", "Mg", "Mg", "W", "W", "W", "W", "W", "O", "O", "O", "O", "O", "O", "O", "O", "O", "O", "O", "O", "O", "O", "O", "O", "O", "O", "O", "O", "W", "W", "W", "W", "W", "Mg", "Mg", "Mg", "Mg", "Mg", "O", "O", "O", "O", "O", "O", "O", "O", "O", "O", "Bi", "Bi", "Bi", "Bi", "Bi", "Bi", "Bi", "Bi", "Bi", "Bi", "Bi", "Bi", "Bi", "Bi", "Bi", "Bi", "Bi", "Bi", "Bi", "Bi", "Bi", "Bi", "Bi", "Bi", "Bi", "Bi", "Bi", "Bi", "Bi", "Bi", "Bi", "Bi", "Bi", "Bi", "Bi", "Bi"], "positions_angstrom": [[-2.103, 1.219, 5.506], [-7.014, 1.219, 5.506], [-11.924, 1.219, 5.506], [-16.835, 1.219, 5.506], [-21.745, 1.219, 5.506], [-0.366, 3.472, 5.5], [-5.276, 3.472, 5.5], [-10.187, 3.472, 5.5], [-15.098, 3.472, 5.5], [-20.008, 3.472, 5.5], [-3.67, 0.012, 6.029], [-8.58, 0.012, 6.029], [-13.491, 0.012, 6.029], [-18.401, 0.012, 6.029], [-23.312, 0.012, 6.029], [-1.236, 2.351, 6.571], [-6.146, 2.351, 6.571], [-11.057, 2.351, 6.571], [-15.967, 2.351, 6.571], [-20.878, 2.351, 6.571], [-4.637, 1.311, 7.076], [-9.547, 1.311, 7.076], [-14.458, 1.311, 7.076], [-19.368, 1.311, 7.076], [-24.279, 1.311, 7.076], [-2.75, 3.373, 7.076], [-7.661, 3.373, 7.076], [-12.572, 3.373, 7.076], [-17.482, 3.373, 7.076], [-22.393, 3.373, 7.076], [-0.32, 3.356, 8.261], [-5.231, 3.356, 8.261], [-10.141, 3.356, 8.261], [-15.052, 3.356, 8.261], [-19.962, 3.356, 8.261], [-2.169, 1.317, 8.265], [-7.08, 1.317, 8.265], [-11.99, 1.317, 8.265], [-16.901, 1.317, 8.265], [-21.811, 1.317, 8.265], [-3.699, 2.331, 8.715], [-8.609, 2.331, 8.715], [-13.52, 2.331, 8.715], [-18.43, 2.331, 8.715], [-23.341, 2.331, 8.715], [-1.228, 0.0, 9.537], [-6.138, 0.0, 9.537], [-11.049, 0.0, 9.537], [-15.959, 0.0, 9.537], [-20.87, 0.0, 9.537], [-2.97, 3.535, 9.818], [-7.88, 3.535, 9.818], [-12.791, 3.535, 9.818], [-17.701, 3.535, 9.818], [-22.612, 3.535, 9.818], [-4.434, 1.134, 9.818], [-9.345, 1.134, 9.818], [-14.256, 1.134, 9.818], [-19.166, 1.134, 9.818], [-24.077, 1.134, 9.818], [-1.984, 1.139, 11.195], [-6.893, 1.146, 11.186], [-11.804, 1.137, 11.199], [-16.712, 1.131, 11.201], [-21.629, 1.138, 11.183], [-0.512, 3.532, 11.195], [-5.415, 3.537, 11.192], [-10.34, 3.537, 11.196], [-15.24, 3.523, 11.197], [-20.151, 3.531, 11.179], [-3.684, 0.004, 11.49], [-8.6, 0.012, 11.482], [-13.501, -0.006, 11.488], [-18.412, -0.006, 11.485], [-23.326, 0.002, 11.484], [-1.252, 2.338, 12.299], [-6.159, 2.34, 12.293], [-11.075, 2.341, 12.302], [-15.968, 2.324, 12.304], [-20.885, 2.333, 12.283], [-4.631, 1.32, 12.757], [-9.53, 1.341, 12.75], [-14.447, 1.299, 12.756], [-19.36, 1.314, 12.736], [-24.272, 1.319, 12.756], [-2.777, 3.356, 12.757], [-7.682, 3.378, 12.735], [-12.611, 3.341, 12.758], [-17.504, 3.348, 12.758], [-22.414, 3.359, 12.744], [-0.303, 3.374, 13.945], [-5.204, 3.377, 13.944], [-10.146, 3.391, 13.948], [-15.038, 3.344, 13.953], [-19.939, 3.37, 13.919], [-2.193, 1.302, 13.947], [-7.094, 1.341, 13.933], [-12.0, 1.293, 13.957], [-16.919, 1.297, 13.956], [-21.836, 1.304, 13.926], [-3.705, 2.337, 14.448], [-8.619, 2.371, 14.422], [-13.518, 2.315, 14.453], [-18.424, 2.346, 14.429], [-23.343, 2.337, 14.427], [-1.262, 4.678, 15.022], [-6.178, 4.694, 14.977], [-11.085, 4.68, 15.084], [-15.993, 4.652, 15.023], [-20.908, 4.666, 14.97], [-2.827, 3.452, 15.523], [-7.763, 3.522, 15.482], [-12.673, 3.444, 15.53], [-17.587, 3.466, 15.532], [-22.469, 3.464, 15.502], [-4.574, 1.214, 15.527], [-9.441, 1.236, 15.511], [-14.381, 1.184, 15.528], [-19.315, 1.211, 15.477], [-24.194, 1.222, 15.524], [-35.661, 5.195, 18.375], [-31.48, 2.849, 18.39], [-27.425, 5.238, 18.372], [-23.393, 2.863, 18.459], [-19.324, 5.179, 18.432], [-39.742, 2.905, 18.305], [-37.039, 2.865, 19.874], [-32.917, 5.175, 19.898], [-28.755, 2.891, 19.918], [-24.764, 5.199, 19.998], [-20.661, 2.841, 19.985], [-41.104, 5.227, 19.881], [-38.427, 5.197, 22.269], [-34.316, 2.863, 22.269], [-30.243, 5.197, 22.269], [-26.132, 2.863, 22.269], [-22.059, 5.197, 22.269], [-17.948, 2.863, 22.269], [-35.699, 5.197, 23.882], [-31.588, 2.863, 23.882], [-27.515, 5.197, 23.882], [-23.404, 2.863, 23.882], [-19.331, 5.197, 23.882], [-39.772, 2.863, 23.882], [-37.044, 2.863, 26.28], [-32.971, 5.197, 26.28], [-28.86, 2.863, 26.28], [-24.787, 5.197, 26.28], [-20.676, 2.863, 26.28], [-41.155, 5.197, 26.28], [-38.427, 5.197, 27.893], [-34.316, 2.863, 27.893], [-30.243, 5.197, 27.893], [-26.132, 2.863, 27.893], [-22.059, 5.197, 27.893], [-17.948, 2.863, 27.893]]}, "run_times": ["search of a film's placings with PET-MAD (156 atoms): 100 s on 16 vCPUs (AMD EPYC).", "r²SCAN+rVV10 relaxation of a slab, 5 runs (36 to 156 atoms): 33 to 363 s each on 16 vCPUs (AMD EPYC, Intel Xeon).", "r²SCAN+rVV10 levels of a slab (156 atoms): 100 s on 16 vCPUs (Intel Xeon)."]}